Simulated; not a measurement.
{"formula": "Sr2Ag2US6", "space_group": "C2/m", "property": "spin–orbit splittings at the band edges", "method": {"name": "r²SCAN with spin–orbit coupling", "program": "dft", "known_error": "In our tests on 11 semiconductors with no atom heavier than tellurium, r²SCAN's split-off energies were typically 5% under the measured ones (in Carrier and Wei, arXiv:cond-mat/0403409), while its gaps are usually too narrow, and its spin splittings have had only one test against measurement (Sakano et al., arXiv:1205.3005)."}, "notes": ["The bands, and so the gap, were made self-consistent with spin–orbit coupling, with no atom moved.", "The crystal has an inversion, which with time reversal keeps every level twofold, so no band's spins are split.", "Coordinates of k are in the reciprocal axes of the conventional cell.", "The remaining notes are on the crystal's structure and ground state.", "r²SCAN+rVV10 puts Cu's and Ag's filled d levels too high, so such a compound's gap is typically 0.6 to 1.1 eV too narrow, and can close.", "With spin–orbit coupling a gap in r²SCAN+rVV10 is usually too narrow, so it needn't be nearer the real one than the gap without."], "structure": {"cell": {"a": 7.354, "b": 12.718, "c": 6.259, "beta": 103.42}, "sites": [["Ag", "4g", 0, 0.1205, 0], ["Sr", "4h", 0, 0.3317, 0.5], ["U", "2c", 0, 0, 0.5], ["S", "4i", 0.2505, 0, 0.2767], ["S", "8j", 0.1957, 0.1477, 0.7345]], "relaxed_in": "r²SCAN+rVV10", "starting_structure": "a calculated one from the Alexandria database"}, "values": {"r²SCAN_gap_without_the_coupling_eV": 0.47, "r²SCAN_gap_with_the_coupling_eV": 0.34, "valence_top_at": "zone-boundary point k = (0, 1, 0.5)", "conduction_bottom_at": "Γ", "valence_spin_splitting_meV": 0, "valence_spin_splitting_coefficient_α_eV_Å": 0, "conduction_spin_splitting_meV": 0, "conduction_spin_splitting_coefficient_α_eV_Å": 0}, "ground_state": {"method": "r²SCAN+rVV10", "program": "dft", "energy_above_hull_meV_per_atom": 58, "magnetic_order": "none"}, "notes_on_the_results": {"notes": ["Without the coupling, neither edge is a threefold level that lies clear of the other bands, so no split-off energy is given."]}, "run_times": {"this_property": ["r²SCAN single point, 2 runs (11 atoms): 8 s (36 k-points) and 18 s (150 k-points) on 4 vCPUs (Intel Xeon).", "r²SCAN single point with band energies (11 atoms, 80 k-points, bands at 158 k-points): 7 s on 16 vCPUs (AMD EPYC).", "r²SCAN single point with band energies, 2 runs (11 atoms, 80 k-points): 21 s (bands at 20 k-points) and 26 s (bands at 33 k-points) on 4 vCPUs (Intel Xeon).", "r²SCAN+SOC single point with band energies (11 atoms, 60 k-points, with a search for the band edges over many further k-points): 61 s on 16 vCPUs (Intel Xeon).", "Together these used 23 vCPU-minutes."]}}